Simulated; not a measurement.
{"formula": "Y2Hf2O5Se2", "space_group": "I4/mmm", "property": "point defect", "of": {"defect": "O vacancy", "site": ["O", "8g", 0, 0.5, 0.1031]}, "method": {"name": "HSE06 supercell at one k-point, with the atoms held where r²SCAN left them after a search in PBEsol, and corrected for its size", "program": "VASP 6.6.1, with our DFT code for the band gap and the permittivities, and pydefect 0.10.1 for the correction", "known_error": "Seven anion vacancies' levels were 0.5 eV from measured ones on average."}, "notes": ["The remaining notes are on the crystal's structure and ground state.", "The gap in r²SCAN is typically 20 to 30% too narrow, by our tests.", "With spin–orbit coupling a gap in r²SCAN is usually too narrow, so it needn't be nearer the real one than the gap without."], "caution": "Some of these results are doubtful; see the notes after them.", "values": {"host_band_gap_eV": 3.1, "stable_charges": [2, 1, 0], "further_charges_may_be_stable": true, "transition_levels": [{"charges": "+2/+1", "above_valence_band_eV": 0.9, "below_conduction_band_eV": 2.2}, {"charges": "+1/0", "above_valence_band_eV": 1.4, "below_conduction_band_eV": 1.7}]}, "structure": {"cell": {"a": 3.944, "c": 24.362}, "sites": [["Y", "4e", 0, 0, 0.3343], ["Hf", "4e", 0, 0, 0.0796], ["O", "2a", 0, 0, 0], ["O", "8g", 0, 0.5, 0.1031], ["Se", "4e", 0, 0, 0.2065]], "relaxed_in": "r²SCAN", "starting_structure": "a calculated one, made by putting other elements into a structure from the Materials Project or the Crystallography Open Database and relaxing it with the learned potential PET-OMat"}, "ground_state": {"method": "r²SCAN", "program": "our DFT code", "energy_above_hull_meV_per_atom": 35, "magnetic_order": "none"}, "notes_on_the_results": {"notes": ["Charges from +2 to 0 were calculated, in a supercell of 99 atoms whose images lie 11.8 Å apart. There, at one mean-value k-point, away from Γ, VASP relaxed seven defect structures with PBEsol, and then, with r²SCAN, the best at each charge that the defect held. A relaxation stops, often at its first step in the second functional, once it is predicted to gain under 4 meV more in the first or 8 meV in the second, and that gain is counted. One that runs out of steps may have up to 50 meV left. The size correction (after Kumagai and Oba) uses a static permittivity of 13.2 to 16.7 by axis. Of two sites it is on the one that is lowest at a charge of +2, by 0.48 eV in PBEsol. Its other charges were started only there, and on another site its levels may differ.", "VASP then ran HSE06 on three of the defect's structures and on the perfect cell, with the atoms held. Those are the states that were stable in r²SCAN or might become so, and the hybrid hasn't tested any other charge. The valence-band top is the perfect cell's highest level, moved by r²SCAN's step from its k-point to the true top, and the gap of 3.1 eV is HSE06's by our DFT code. These values leave out spin–orbit coupling, which narrows the ground state's gap by 0.14 eV.", "As the Fermi level rises through the gap, the defect's charge goes from +2 to +1, then 0. (+2/+1) lies 0.90 eV above the valence-band top and 2.20 eV below the conduction-band bottom. (+1/0) lies 1.40 eV above the valence-band top and 1.70 eV below the conduction-band bottom. No negative state was found to be stable in the gap.", "Counting from the valence-band top, the study from r²SCAN's energies, in the same gap, has (+2/+1) at 0.80 eV; (+1/0) at 1.38 eV.", "At a charge of +2, its 2 nearest Hf (at first 2.05 Å away) move about 0.15 Å outwards, and its 2 nearest Y (at first 2.49 Å away) move about 0.2 Å outwards. At a charge of +1, with one unpaired electron and 69% of the atoms' spin on two Hf and two Y, its 2 nearest Hf (at first 2.05 Å away) move about 0.05 Å outwards, and its 2 nearest Y (at first 2.49 Å away) move about 0.1 Å outwards. At a charge of 0, its 2 nearest Hf (at first 2.05 Å away) move about 0.05 Å inwards, and its 2 nearest Y (at first 2.49 Å away) move by under 0.05 Å on average.", "No run was made at a negative charge, since the search stops where PBEsol shows no level of the defect's own for more electrons, so such a state isn't ruled out.", "HSE06 often makes so wide a gap too narrow, by a few tenths of an eV or, in the widest, by over 2 eV, so levels may lie further from one edge or both than is given, and one just inside the true gap may be missed."]}, "run_times": {"this_property": ["Our DFT code, HSE06 single point (11 atoms, 49 k-points): 27 s on 16 vCPUs (AMD EPYC).", "Our DFT code, r²SCAN single point with band energies (11 atoms, 144 k-points, bands at 4 k-points): 10 s on 4 vCPUs (AMD EPYC).", "Our DFT code, r²SCAN DFPT Γ-point phonons, permittivity and Born charges with their ground state (11 atoms, 100 k-points, further k-points of its own for the field's response): 35 s on 16 vCPUs (AMD EPYC).", "pydefect, finite-size charge corrections, 9 runs: 2 to 3 s each on 4 vCPUs, summing to 23 s.", "Its runs, timed or not, include those on the perfect crystal, and the semilocal search for the defect's structures."]}}